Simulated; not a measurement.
{"formula": "Mg6Zn2Ga", "space_group": "Immm", "property": "orbital make-up of the electronic states", "method": {"name": "r²SCAN, with Löwdin's projections of the states", "program": "our DFT code", "known_error": "In our tests on 61 crystals, our DFT code and VASP agreed within 0.05 eV on a centre and 1 point on a share nine times in ten, but another choice of orbitals often changes a share by 10 to 60% of itself, and typically moves a centre by 0.1 eV, or by 0.3 for an early metal's d and 0.7 for a metal's p."}, "notes": ["Our DFT code projects the states on free atoms' orbitals, made orthogonal by Löwdin's method, and our own script averages over energy, so counts and shares are approximate.", "A shell's centre is the mean energy of the middle 80% of its filled states, over all its element's atoms, and its marks are the means around their 10% and 90% points. Its count includes its share of the bonds, so a formally empty shell has one too.", "In our tests against measurement (in arXiv:1505.05245 and arXiv:2007.11150), r²SCAN put the d states of Zn and Cd 1.6 to 3.2 eV too high.", "Energies are from the Fermi level, and states are counted down to −17 eV. A shell may have gaps between its marks, so its centre is a mean and needn't be a level. Weight in a distant band can pull a mark far out, and the centre too.", "Densities of states are of both spins, and are converged to about 5%, except beside narrow peaks and in dips. Those at the Fermi level are averaged over about 0.1 eV, so beside a steep edge they take in its tail."], "caution": "Some of these results are doubtful; see the notes after them.", "structure": {"cell": {"a": 8.455, "b": 8.934, "c": 9.445}, "sites": [["Mg", "8l", 0, 0.2132, 0.1709], ["Mg", "8m", 0.3048, 0, 0.2528], ["Mg", "8n", 0.316, 0.2752, 0], ["Zn", "4e", 0.1546, 0, 0], ["Zn", "4i", 0, 0, 0.3703], ["Ga", "2b", 0, 0.5, 0.5], ["Ga", "2d", 0.5, 0, 0.5]], "relaxed_in": "r²SCAN", "starting_structure": "a calculated one from the Alexandria database"}, "values": {"filled_shells": {"Zn 3d": {"electrons_per_atom": 10.0, "centre_eV": -7.82, "lower_mark_eV": -8.1, "upper_mark_eV": -7.6}, "Ga 4s": {"electrons_per_atom": 1.7, "centre_eV": -6.34, "lower_mark_eV": -8.3, "upper_mark_eV": -2.4}, "Ga 4p": {"electrons_per_atom": 3.7, "centre_eV": -2.66, "lower_mark_eV": -5.2, "upper_mark_eV": -0.7}}, "states_at_the_fermi_level_per_eV_per_atom": 0.33, "mean_states_per_eV_per_atom_in_ranges_from_the_fermi_level": {"−1.5 to 0 eV": 0.33, "−0.3 to 0 eV": 0.3, "0 to 0.3 eV": 0.34, "0 to 1.5 eV": 0.36}, "shares_at_the_fermi_level_percent": {"Ga 4p": 14, "Ga 4s": 2, "the rest": 83}, "states_at_the_fermi_level_per_eV_per_atom_of_its_element": {"Zn 3d": 0.006, "Ga 4s": 0.064, "Ga 4p": 0.43}}, "ground_state": {"method": "r²SCAN", "program": "our DFT code", "energy_above_hull_meV_per_atom": 38, "magnetic_order": "none"}, "notes_on_the_results": {"notes": ["Within 1.5 eV of the Fermi level the density of states, per eV and atom and averaged over about 0.1 eV, is highest (0.43) at +0.60 eV. Within 1.5 eV of the Fermi level it is lowest (0.28) at −0.20 eV.", "The rest of the states lies in shells that aren't named, such as most elements' outer s, or in no orbital, as between the atoms. At the Fermi level it is so large that the named shells are a poor description. Most metals' empty p shells aren't projected on, so their neighbours' counts and shares take in part of that weight."]}, "run_times": {"this_property": ["Our DFT code, r²SCAN single point with density of states (18 atoms, 6×6×6 k-mesh, 11×11×11 k-mesh for the density of states): 58 s on 16 vCPUs (AMD EPYC)."]}}